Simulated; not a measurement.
{"formula": "Ag3Au4Ga2", "space_group": "C2/m", "property": "optical response and colour of a metal", "method": {"name": "r²SCAN", "program": "dft", "known_error": "In our tests on 21 metals, its reflectance near 633 nm missed the measured one by 4 percentage points in the median, but by 19 to 28 in copper, TiN and AuAl₂, and in an earlier test by 38 in VN."}, "notes": ["The spectrum is that of independent particles, without local fields or spin–orbit coupling. The free electrons' damping isn't calculated, but taken as 0.1 eV. The transitions between bands are smeared by 0.1 eV, and their lifetimes, which would smooth peaks and dips, are left out.", "A reflectance is a flat surface's at normal incidence, and the colour is that of its mirror reflection in daylight. They and ε are means over polarisations. The film is free-standing and has that mean ε, and the sunlight is AM1.5G. The sphere is far smaller than the wavelength, and a value for a range is a mean over photon energy.", "r²SCAN puts the filled d bands of Ag and Au too high, so any transitions from them begin too low, in a true metal by some tenths of an eV.", "The lowest plasmon is taken as the first energy at which ε₁ rises through zero with an ε₂ under 2, or under 5 if that zero is sharp."], "structure": {"cell": {"a": 9.749, "b": 4.587, "c": 8.505, "beta": 125.65}, "sites": [["Ag", "2a", 0, 0, 0], ["Ag", "4i", 0.0086, 0, 0.6709], ["Au", "4i", 0.323, 0, 0.3911], ["Au", "4i", 0.3506, 0, 0.061], ["Ga", "4i", 0.3262, 0, 0.7206]], "relaxed_in": "r²SCAN", "starting_structure": "a calculated one from the Alexandria database"}, "values": {"unscreened_plasma_energy_of_free_electrons_eV": 7.21, "least_unscreened_plasma_energy_over_polarisations_eV": 6.54, "polarisation_of_plasmon_and_onset": "in the direction in which the crystal conducts best", "lowest_plasmon_eV": null, "interband_onset_eV": null, "reflectance_percent": {"450 nm": 64, "550 nm": 75, "633 nm": 81, "650 nm": 82}, "permittivity_at_633_nm": {"ε1": -19, "ε2": 10}, "interband_ε2": {"0.5 eV": 75, "0.75 eV": 60, "1 eV": 40, "1.25 eV": 32, "1.5 eV": 22, "2 eV": 9.2, "3 eV": 6.7, "5 eV": 4.2}, "plasmonic_quality_−ε1/ε2_at_633_nm": 1.8, "colour_CIELAB": {"L*": 89, "a*": 2, "b*": 9, "C*": 9}, "sunlight_absorbed_by_an_opaque_piece_percent": 21, "daylight_through_a_10_nm_film_percent": 34, "width_of_hyperbolic_range_eV": 0.0, "absorption_of_a_small_sphere_in_water_um2_per_um3": {"400 to 700 nm": 22, "700 to 1350 nm": 2.0}, "mean_interband_ε2_from_800_to_2500_nm": 44}, "ground_state": {"method": "r²SCAN", "program": "dft", "energy_above_hull_meV_per_atom": 15, "magnetic_order": "none"}, "notes_on_the_results": {"notes": ["The free electrons' plasma energy is 7.21 eV (7.7 along b, 7.3 at 48° from a and 6.5 at 12° from c). The plasmon is given for light polarised in the direction in which the crystal conducts best. That polarisation's ε₁ first rises through zero at 8.53 eV, but with an ε₂ of 3.0 that is too damped to count as a plasmon. With such a loss a zero counts only if its width is under a fifth of its energy, and this one's width is more than that energy. That polarisation has no plasmon up to 22 eV.", "For light polarised in the direction in which the crystal conducts best, the ε₂ of the transitions between bands is already over 1 at 0.3 eV, the lowest energy that is looked at, so no onset is given.", "At 633 nm, depending on the polarisation, the reflectance runs from 78 to 85%, a contrast of 7 points.", "The absorption of a small sphere of it in water has no strong, clear peak between 0.5 and 5 eV, but rises to 94 μm² per μm³ by 5 eV. The sphere's plasmon needs ε₁ near −3.5 and a small ε₂.", "From 6.86 eV to 7.13 eV, ε₁ is negative for one polarisation and positive for another. But to count as hyperbolic it has to be larger in size than ε₂ in both, and no such range is 0.05 eV wide. Within that stretch it comes nearest at 6.96 eV, where ε is −0.19 + 3.7i at 20° from c and 0.04 + 3.7i at 56° from a."]}, "run_times": {"this_property": ["r²SCAN single point with independent-particle optics (9 atoms, 375 k-points, 128 bands, k·p interpolation between the k-points): 2.2 min on 4 vCPUs (AMD EPYC)."]}}